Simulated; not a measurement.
{"material": "amorphous LaAlO₃", "defect": "interstitial Au", "method": "These results are calculated by density functional theory, in the hybrid HSE06 unless a key names another functional. The film is modelled by 6 periodic cells, with no surface, which were chosen from 8 for a low energy and a wide gap. First the learned potential PET-MAD-S 1.6 quenched them from the melt at about 60 K/ps, with springs to keep hot anions from pairing. r²SCAN then aged each by keeping whichever of over 100 local disturbances lowered it, and r²SCAN+rVV10 relaxed it to zero stress. Plain r²SCAN then relaxed its atoms once more. Each site is a random hollow of a cell. The film only relaxes about the defect, and isn't melted or annealed with it, so an impurity that was there during growth may be bonded otherwise. The search can move the defect by a bond or more, and to another place at each charge. Our plane-wave PAW DFT code relaxed each charge at fixed volume and spin, first in r²SCAN (500 eV) from distorted starts and from the neighbouring charges' structures, and then in HSE06 (450 eV) from the best of those, and at some sites also from the bond that two holes make in the cell with nothing added, at the k-point (¼, ¼, ¼), with Γ too for the band edges. Spin–orbit coupling and zero-point motion are left out. Charged cells have Kumagai and Oba's correction, and vertical levels that of Gake et al., both in our own code, with the film's dielectric constants from perturbation theory in r²SCAN, at Γ in one to three of its cells. A carrier that is trapped away from the defect gets a point charge of its own, even in a neutral cell. Where such a neutral has one pair and no spin, the defect's point charge is shifted by the dipole of the ions' moves. With a distant carrier the correction is rough, and can be off by more than the error stated below.", "known_error": "In our tests, mostly on vacancies, H and main-group guests in oxides and nitrides, a site's thermodynamic level in HSE06 moved by 0.05 eV in VASP at the same structures (root mean square), by 0.2 in a cell four times as large, and by 0.2 with 60% more starts, which moved a mean of six sites by 0.1. Most hardly moved, and a few by 1 eV or more. Those starts moved HSE06's vertical levels by 0.4 eV, and formation energies in both HSE06 and r²SCAN by 0.2, apart from two sites in Si₃N₄. Where we compared them, HSE06's gaps of such cells lay from about 1.5 eV under measured ones (SiO₂ and AlN) to about 1 over (Nb₂O₅), so whether a level near an edge is in a real film's gap isn't settled.", "check_against_measurements": "In HSE06, eleven vertical levels in amorphous oxides were 0.9 eV from measured absorption, photoemission and detrapping energies (root mean square), which misses our bar of 0.6, though an absorption also has the attraction that these leave out. The error in a change was 1.2 eV, against 2.1 for predicting none. HSE06's thermodynamic levels in two silicate glasses failed against redox potentials in melts: under 80% of pairs were in order, and changes were worse than predicting none. A melt compensates each charge and these cells don't, and the errors follow the defect's charge, by about 1 eV for each unit.", "definitions": "A level is the Fermi level at which two relaxed charges are equal in energy, whatever barrier lies between them. A vertical level keeps the atoms of its first charge, and has no attraction between electron and hole. Each method's edges are its own highest filled and lowest empty levels of the same cell with nothing added. They can be tail states, and they and the film's own traps can lie on the miscoordinated atoms that a fast quench leaves. U is the level at which a charge gains an electron less that at which it loses one. It is given only at sites where every carrier is on or beside the defect, and the spin on the Au changes in both steps with no bond between anions made or broken, so its mean needn't be the difference of the mean levels. A carrier counts as spread if under about half of it lies in a sphere of 15 atoms' volume. So small a cell can't hold a shallow, hydrogen-like state. A state with no unpaired electron is spin-restricted. Each method has its own state of each charge, which is the lowest that it found before any correction, except that one with a spread carrier has to be 0.7 eV lower to count, and one with a carrier trapped elsewhere 0.5 eV. Charges that weren't tried can be lower, as the film itself can trap further carriers. A bond is any contact within 0.45 Å of the covalent radii's sum that no third atom bridges at over 80°. But two cations, or two anions, that have two N or O neighbours in common count as bonded only if they share a filled orbital near the gap. Formation energies have the Fermi level at the method's own valence edge, and exchange atoms with fcc Au. They leave out what the glass itself gained, where undoing the defect shows a gain. If the Au held all the change, its formal valence would be the charge. An atom's spin or share is that in its Voronoi cell. Where a state lists contacts between the film's cations, two that have an N or O neighbour in common appear only if they share a filled orbital near the gap. A real bond can be missing from that list.", "charges_tried": ["+3", "+2", "+1", "0", "−1"], "site": "4 of 6", "place_angstrom": [7.95, 5.67, 5.5], "the_host_cells_atoms_by_number_of_bonds_in_r2scan": {"Al": {"4": 18, "5": 3}, "La": {"5": 1, "6": 6, "7": 10, "8": 4}, "O": {"3": 24, "4": 37, "5": 2}}, "structure_before_relaxing_made_from_the_r2scan_host": {"lattice_angstrom": [[11.902, 0.351, 0.035], [0.346, 11.219, -0.423], [0.026, -0.409, 11.36]], "positions_angstrom": {"Al1": [9.3, 8.89, 8.03], "Al2": [11.75, 7.16, 7.25], "Al3": [11.86, 4.49, 6.2], "Al4": [4.35, 1.67, 6.8], "Al5": [8.43, 8.56, 0.82], "Al6": [2.98, 4.96, 9.39], "Al7": [7.0, 9.37, 9.69], "Al8": [3.85, 4.18, 2.3], "Al9": [6.9, 2.57, 5.66], "Al10": [3.5, 7.81, 3.26], "Al11": [11.81, 8.93, 9.89], "Al12": [4.44, 10.61, 8.64], "Al13": [4.52, 2.49, 10.44], "Al14": [7.47, 3.2, 0.11], "Al15": [6.92, 3.77, 2.6], "Al16": [9.24, 3.97, 4.76], "Al17": [11.14, 1.96, 3.05], "Al18": [2.06, 10.48, 10.51], "Al19": [3.44, 1.39, 0.8], "Al20": [4.9, 1.44, 3.65], "Al21": [9.99, 2.93, 9.36], "La22": [5.13, 9.78, 1.43], "La23": [1.77, 1.89, 4.65], "La24": [2.36, 7.33, 0.39], "La25": [8.06, 5.72, 7.54], "La26": [3.8, 4.68, 5.91], "La27": [9.76, 8.42, 4.97], "La28": [6.03, 10.13, 5.41], "La29": [9.62, 0.05, 11.1], "La30": [11.67, 9.86, 2.2], "La31": [1.97, 9.15, 6.77], "La32": [8.18, 0.57, 3.15], "La33": [9.5, 5.98, 2.02], "La34": [11.05, 5.88, 10.09], "La35": [6.25, 5.96, 11.46], "La36": [5.01, 7.25, 8.21], "La37": [10.38, 0.74, 6.16], "La38": [7.34, 1.38, 8.5], "La39": [1.22, 1.65, 8.37], "La40": [0.93, 6.02, 3.69], "La41": [6.2, 6.78, 4.0], "La42": [1.05, 3.59, 0.58], "O43": [6.67, 6.02, 9.24], "O44": [5.27, 9.36, 9.53], "O45": [6.36, 11.12, 3.05], "O46": [8.87, 2.27, 10.58], "O47": [7.46, 8.31, 5.11], "O48": [4.96, 0.54, 7.99], "O49": [7.23, 2.28, 1.58], "O50": [0.37, 2.91, 2.79], "O51": [3.19, 5.73, 7.82], "O52": [6.2, 2.88, 10.28], "O53": [7.64, 4.69, 0.99], "O54": [12.26, 10.57, 10.26], "O55": [4.11, 6.01, 10.33], "O56": [9.74, 10.0, 6.77], "O57": [2.66, 10.66, 8.82], "O58": [8.08, 4.72, 3.63], "O59": [3.86, 3.14, 0.79], "O60": [9.28, 10.05, 1.13], "O61": [11.23, 5.34, 0.81], "O62": [9.39, 4.5, 8.97], "O63": [1.52, 5.15, 10.35], "O64": [2.8, 2.41, 6.84], "O65": [12.05, 8.43, -0.02], "O66": [2.43, 5.17, 1.93], "O67": [9.97, 7.36, 7.38], "O68": [11.64, 3.03, 9.91], "O69": [3.3, 3.22, 9.47], "O70": [9.7, 1.56, 8.29], "O71": [3.51, 6.43, 4.32], "O72": [8.2, 3.64, 6.13], "O73": [6.38, 2.58, 3.97], "O74": [10.9, 7.7, 3.02], "O75": [7.8, 10.93, 9.62], "O76": [3.91, 0.74, 2.31], "O77": [11.94, 5.48, 7.62], "O78": [9.17, 7.18, 0.04], "O79": [2.93, 9.75, 0.13], "O80": [1.45, 4.36, 5.23], "O81": [5.48, 4.82, 2.44], "O82": [4.25, 0.88, 5.23], "O83": [11.83, 2.78, 6.47], "O84": [4.68, 8.94, 3.89], "O85": [0.63, 7.84, 8.44], "O86": [10.08, 10.42, 3.91], "O87": [5.85, 6.05, 6.28], "O88": [10.1, 9.11, 9.56], "O89": [4.31, 0.71, 10.6], "O90": [1.86, 8.15, 2.77], "O91": [4.45, 7.54, 1.73], "O92": [7.6, 8.51, 8.27], "O93": [3.75, 3.02, 3.64], "O94": [6.97, 8.97, -0.08], "O95": [0.71, -0.14, 6.87], "O96": [4.27, 9.36, 7.08], "O97": [5.56, 2.94, 6.74], "O98": [7.63, 7.64, 2.16], "O99": [1.78, 1.26, 0.33], "O100": [10.35, 1.06, 1.81], "O101": [12.06, 0.73, 3.94], "O102": [12.3, 7.82, 5.73], "O103": [7.41, 0.93, 6.06], "O104": [10.54, 5.09, 5.1], "O105": [9.74, 2.4, 4.11], "Au106": [7.95, 5.67, 5.5]}}, "gap_in_hse06_ev": 5.37, "gap_in_r2scan_ev": 4.31, "levels": [{"charges": "+3/+2", "above_valence_edge_in_hse06_ev": 1.0, "below_conduction_edge_in_hse06_ev": 4.37, "above_valence_edge_in_r2scan_ev": -0.04}, {"charges": "+2/+1", "above_valence_edge_in_hse06_ev": 0.68, "below_conduction_edge_in_hse06_ev": 4.69, "above_valence_edge_in_r2scan_ev": 0.03}, {"charges": "+1/0", "above_valence_edge_in_hse06_ev": 3.85, "below_conduction_edge_in_hse06_ev": 1.52, "above_valence_edge_in_r2scan_ev": 2.98}, {"charges": "0/−1", "above_valence_edge_in_hse06_ev": 2.69, "below_conduction_edge_in_hse06_ev": 2.68, "above_valence_edge_in_r2scan_ev": 1.81}, {"charges": "+3/+1", "above_valence_edge_in_hse06_ev": 0.84, "below_conduction_edge_in_hse06_ev": 4.53, "above_valence_edge_in_r2scan_ev": -0.01}, {"charges": "+1/−1", "above_valence_edge_in_hse06_ev": 3.27, "below_conduction_edge_in_hse06_ev": 2.1, "above_valence_edge_in_r2scan_ev": 2.4}], "vertical_levels": [{"from_charge": "+3", "to_charge": "+2", "above_valence_edge_in_hse06_ev": 4.36, "below_conduction_edge_in_hse06_ev": 1.01}, {"from_charge": "+2", "to_charge": "+1", "above_valence_edge_in_hse06_ev": 2.12, "below_conduction_edge_in_hse06_ev": 3.25}, {"from_charge": "+1", "to_charge": "0", "above_valence_edge_in_hse06_ev": 5.4, "below_conduction_edge_in_hse06_ev": -0.03, "notes_on_hse06": ["Here it lies within the conduction band."]}, {"from_charge": "0", "to_charge": "+1", "above_valence_edge_in_hse06_ev": 1.63, "below_conduction_edge_in_hse06_ev": 3.74}, {"from_charge": "0", "to_charge": "−1", "above_valence_edge_in_hse06_ev": 4.31, "below_conduction_edge_in_hse06_ev": 1.07}, {"from_charge": "−1", "to_charge": "0", "above_valence_edge_in_hse06_ev": 1.33, "below_conduction_edge_in_hse06_ev": 4.04}], "u_by_charge_in_hse06_ev": {"+1": 3.17, "0": -1.16}, "states_in_hse06": [{"charge": "+3", "unpaired_electrons": 0, "carriers": "on or beside the defect", "lowest_of_the_charges_tried_at_fermi_levels": "below 0.84 eV", "formation_energy_in_r2scan_ev": 1.02, "correction_included_in_hse06_ev": 1.68, "bonds_of_the_added_Au": "O at 2.07, O at 2.09, La at 2.91, La at 3.13 Å", "new_bonds_between_anions": ["O71–O87 at 1.47 Å"], "other_minima": [{"uncorrected_energy_over_this_in_hse06_ev": 0.3, "unpaired_electrons": 0}, {"uncorrected_energy_over_this_in_hse06_ev": 0.43, "unpaired_electrons": 2, "carriers": "some trapped elsewhere in the film"}], "unpaired_electrons_tried_in_either_method": [0, 2], "starts": {"HSE06": 4, "r²SCAN": 24}, "largest_force_ev_per_angstrom": 0.013, "relaxed_positions_of_atoms_that_moved_over_0.15_angstrom": {"Al1": [9.23, 9.07, 8.08], "Al3": [11.77, 4.38, 6.24], "Al4": [4.29, 1.64, 6.61], "Al5": [8.49, 8.53, 0.65], "Al6": [3.33, 5.44, 9.57], "Al7": [7.05, 9.67, 9.73], "Al8": [3.88, 4.1, 2.1], "Al9": [6.62, 2.55, 5.4], "Al10": [3.13, 8.11, 3.71], "Al12": [4.48, 10.79, 8.54], "Al13": [4.69, 2.85, 10.06], "Al14": [7.59, 2.95, -0.08], "Al15": [6.96, 3.64, 2.35], "Al16": [9.1, 3.89, 4.59], "Al17": [11.06, 1.89, 3.17], "Al19": [3.6, 1.62, 0.35], "Al20": [4.81, 1.34, 3.31], "Al21": [10.02, 3.11, 9.44], "La22": [5.12, 9.81, 0.93], "La24": [2.4, 7.38, 0.67], "La25": [8.9, 5.27, 7.49], "La26": [3.36, 4.66, 6.56], "La27": [9.3, 8.48, 4.95], "La28": [5.52, 10.03, 5.24], "La29": [9.63, -0.01, 11.3], "La30": [11.51, 9.8, 2.39], "La32": [7.99, 0.47, 3.25], "La33": [9.5, 5.91, 1.87], "La34": [11.41, 5.97, 10.22], "La35": [7.07, 5.69, 10.63], "La36": [5.26, 7.6, 8.36], "La38": [7.53, 1.12, 8.21], "La39": [1.16, 1.45, 8.45], "La40": [0.63, 5.9, 3.66], "La41": [6.07, 6.81, 3.22], "La42": [1.09, 3.57, 0.74], "O43": [6.92, 5.9, 8.38], "O44": [5.31, 9.77, 9.74], "O45": [6.12, 10.91, 2.95], "O46": [9.09, 2.09, 10.49], "O47": [7.09, 8.37, 4.72], "O48": [5.05, 0.49, 7.66], "O49": [7.41, 2.1, 1.44], "O50": [0.2, 2.9, 2.83], "O51": [3.22, 6.35, 8.05], "O52": [6.43, 2.96, 10.06], "O53": [7.73, 4.5, 0.78], "O55": [4.55, 6.37, 10.48], "O56": [9.41, 10.5, 7.09], "O58": [8.15, 4.58, 3.32], "O59": [3.86, 3.4, 0.38], "O61": [11.6, 5.65, 1.09], "O62": [9.36, 4.73, 9.6], "O63": [1.87, 5.26, 10.5], "O64": [2.72, 2.27, 6.91], "O66": [2.5, 5.19, 2.1], "O67": [9.86, 7.63, 7.2], "O68": [11.7, 3.19, 9.94], "O69": [3.87, 3.9, 8.97], "O70": [9.44, 2.55, 7.86], "O71": [3.74, 6.5, 4.63], "O72": [7.75, 3.9, 5.8], "O73": [6.28, 2.45, 3.67], "O74": [10.57, 7.59, 3.22], "O75": [7.84, 11.18, 9.81], "O76": [4.42, 0.82, 1.6], "O77": [11.53, 5.49, 7.61], "O78": [9.29, 7.16, -0.1], "O81": [5.51, 4.69, 2.29], "O82": [4.12, 0.96, 4.98], "O84": [3.29, 9.36, 4.84], "O85": [0.45, 7.7, 8.52], "O86": [9.98, 10.4, 4.05], "O87": [4.8, 6.82, 5.59], "O89": [4.21, 1.15, 10.03], "O90": [1.59, 7.91, 2.91], "O91": [4.31, 8.12, 2.4], "O92": [7.49, 8.85, 8.25], "O93": [3.54, 2.72, 3.12], "O94": [7.08, 8.9, -0.33], "O95": [0.42, -0.3, 7.23], "O96": [4.37, 9.39, 7.3], "O97": [5.3, 3.04, 6.41], "O98": [7.65, 7.5, 1.85], "O99": [1.89, 1.31, 0.21], "O100": [10.39, 0.85, 2.0], "O101": [12.02, 0.75, 4.13], "O102": [12.42, 7.68, 5.74], "O103": [7.33, 1.02, 5.8], "O104": [10.36, 4.9, 5.24], "O105": [9.62, 2.29, 4.19], "Au106": [6.29, 5.4, 5.76]}}, {"charge": "+2", "unpaired_electrons": 1, "carriers": "on or beside the defect", "formation_energy_in_r2scan_ev": 0.98, "correction_included_in_hse06_ev": 0.97, "bonds_of_the_added_Au": "O at 1.94, O at 2.07, O at 2.19 Å", "atoms_with_most_spin": [{"atom": "Au106", "spin": 0.41}, {"atom": "O43", "spin": 0.34, "from_the_added_atom_angstrom": 2.2, "bonds": "Au at 2.19, La at 2.36, La at 2.36, La at 2.53 Å"}, {"atom": "O87", "spin": 0.1, "from_the_added_atom_angstrom": 1.9, "bonds": "Au at 1.94, La at 2.43, La at 2.48, La at 2.49 Å"}], "other_minima": [{"uncorrected_energy_over_this_in_hse06_ev": 0.09, "unpaired_electrons": 1, "carriers": "some trapped elsewhere in the film"}], "unpaired_electrons_tried_in_either_method": [1], "starts": {"HSE06": 2, "r²SCAN": 23}, "largest_force_ev_per_angstrom": 0.02, "relaxed_positions_of_atoms_that_moved_over_0.15_angstrom": {"Al2": [11.74, 7.26, 7.13], "Al4": [4.27, 1.83, 6.89], "Al5": [8.41, 8.41, 0.98], "Al6": [3.35, 5.02, 9.45], "Al7": [7.06, 9.31, 9.89], "Al9": [6.68, 2.45, 5.61], "Al10": [3.1, 8.23, 3.57], "Al11": [11.94, 8.93, 9.81], "Al13": [4.73, 2.5, 10.38], "Al14": [7.59, 2.94, 0.13], "Al16": [9.18, 3.78, 4.66], "Al17": [11.09, 1.81, 3.16], "Al19": [3.45, 1.52, 0.72], "Al21": [10.02, 2.97, 9.66], "La22": [5.06, 9.99, 1.02], "La24": [2.56, 7.36, 0.48], "La25": [9.23, 5.12, 7.55], "La26": [3.52, 4.88, 5.89], "La27": [9.27, 8.38, 4.87], "La28": [5.57, 10.2, 5.38], "La29": [9.64, -0.23, 11.31], "La30": [11.55, 9.81, 2.44], "La32": [8.01, 0.45, 3.31], "La33": [9.54, 5.83, 2.05], "La34": [11.39, 6.01, 10.32], "La35": [7.1, 5.57, 10.58], "La36": [5.22, 7.37, 8.19], "La38": [7.55, 0.98, 8.41], "La41": [5.94, 6.96, 3.53], "La42": [1.12, 3.6, 0.71], "O43": [7.02, 5.59, 8.23], "O44": [5.34, 9.45, 9.74], "O45": [6.13, 11.06, 3.0], "O46": [9.08, 1.98, 10.74], "O47": [7.05, 8.59, 4.85], "O49": [7.22, 2.13, 1.61], "O50": [0.25, 2.79, 2.79], "O51": [3.37, 5.86, 7.9], "O52": [6.44, 2.81, 10.22], "O53": [7.69, 4.52, 0.92], "O55": [4.63, 6.0, 10.3], "O56": [9.34, 10.38, 7.25], "O58": [8.14, 4.53, 3.51], "O60": [9.21, 9.91, 1.31], "O61": [11.57, 5.65, 1.08], "O62": [9.36, 4.62, 9.71], "O63": [1.86, 5.21, 10.4], "O65": [12.27, 8.42, -0.11], "O67": [9.94, 7.54, 7.16], "O68": [11.71, 3.18, 10.03], "O69": [3.63, 3.29, 9.33], "O70": [9.54, 2.3, 8.11], "O71": [3.19, 6.64, 4.32], "O72": [8.02, 3.61, 6.02], "O74": [10.7, 7.64, 3.18], "O75": [7.86, 10.83, 9.88], "O76": [3.81, 0.81, 2.22], "O77": [11.67, 5.52, 7.53], "O82": [4.19, 1.07, 5.25], "O84": [3.36, 9.49, 4.71], "O86": [9.97, 10.37, 4.14], "O87": [5.35, 6.56, 5.91], "O88": [10.2, 8.89, 9.62], "O90": [1.62, 8.16, 2.62], "O91": [4.37, 8.2, 2.3], "O92": [7.6, 8.37, 8.53], "O94": [6.98, 8.73, 0.01], "O95": [0.52, -0.18, 7.16], "O96": [4.38, 9.36, 7.34], "O97": [5.42, 3.1, 6.61], "O98": [7.89, 7.52, 2.42], "O100": [10.34, 0.81, 1.99], "O101": [12.01, 0.66, 4.13], "O103": [7.26, 0.87, 6.0], "O104": [10.38, 4.9, 5.23], "O105": [9.68, 2.2, 4.21], "Au106": [6.73, 5.22, 6.08]}}, {"charge": "+1", "unpaired_electrons": 0, "carriers": "on or beside the defect", "lowest_of_the_charges_tried_at_fermi_levels": "above 0.84 eV and below 3.27 eV", "formation_energy_in_r2scan_ev": 1.01, "correction_included_in_hse06_ev": 0.36, "bonds_of_the_added_Au": "O at 1.95, O at 2.06, La at 2.90 Å", "other_minima": [{"uncorrected_energy_over_this_in_hse06_ev": 0.32, "unpaired_electrons": 0}], "unpaired_electrons_tried_in_either_method": [0, 2], "starts": {"HSE06": 2, "r²SCAN": 19}, "largest_force_ev_per_angstrom": 0.012, "relaxed_positions_of_atoms_that_moved_over_0.15_angstrom": {"Al2": [11.69, 7.28, 7.12], "Al4": [4.31, 1.81, 6.86], "Al5": [8.45, 8.4, 0.91], "Al6": [3.33, 5.0, 9.46], "Al9": [6.71, 2.48, 5.59], "Al10": [3.09, 8.19, 3.54], "Al13": [4.72, 2.45, 10.38], "Al14": [7.61, 2.87, 0.09], "Al15": [6.96, 3.63, 2.49], "Al16": [9.23, 3.78, 4.67], "Al17": [11.12, 1.82, 3.17], "Al21": [10.05, 2.96, 9.6], "La22": [5.08, 9.97, 0.99], "La24": [2.54, 7.35, 0.46], "La25": [9.03, 5.19, 7.63], "La26": [3.57, 4.88, 5.87], "La27": [9.31, 8.33, 4.84], "La28": [5.58, 10.15, 5.39], "La29": [9.61, -0.22, 11.34], "La30": [11.56, 9.8, 2.44], "La31": [2.1, 9.15, 6.69], "La32": [8.02, 0.42, 3.36], "La33": [9.56, 5.79, 1.99], "La34": [11.38, 6.0, 10.27], "La35": [6.99, 5.62, 10.77], "La36": [5.29, 7.31, 8.18], "La37": [10.48, 0.75, 6.27], "La38": [7.55, 1.02, 8.4], "La41": [5.94, 6.95, 3.49], "O43": [7.1, 5.82, 8.59], "O44": [5.32, 9.43, 9.75], "O45": [6.14, 11.05, 2.98], "O46": [9.09, 1.95, 10.65], "O47": [7.11, 8.65, 4.68], "O49": [7.27, 2.05, 1.58], "O51": [3.41, 5.82, 7.9], "O52": [6.42, 2.75, 10.21], "O53": [7.75, 4.43, 0.9], "O55": [4.55, 6.0, 10.36], "O56": [9.47, 10.53, 7.31], "O58": [8.26, 4.42, 3.41], "O60": [9.21, 9.89, 1.35], "O61": [11.62, 5.64, 1.06], "O62": [9.44, 4.6, 9.73], "O63": [1.83, 5.18, 10.38], "O65": [12.26, 8.42, -0.13], "O67": [9.91, 7.61, 7.15], "O68": [11.75, 3.1, 9.99], "O69": [3.6, 3.26, 9.37], "O70": [9.5, 2.37, 8.04], "O71": [3.16, 6.59, 4.27], "O72": [8.01, 3.66, 5.95], "O73": [6.33, 2.48, 3.87], "O74": [10.68, 7.61, 3.15], "O75": [7.82, 10.91, 9.93], "O77": [11.6, 5.56, 7.58], "O82": [4.21, 1.03, 5.24], "O84": [3.4, 9.42, 4.7], "O86": [10.02, 10.34, 4.17], "O87": [5.35, 6.66, 5.86], "O88": [10.15, 8.92, 9.62], "O90": [1.6, 8.13, 2.62], "O91": [4.35, 8.17, 2.25], "O92": [7.55, 8.66, 8.32], "O94": [7.04, 8.74, -0.1], "O95": [0.62, -0.15, 7.1], "O96": [4.39, 9.34, 7.33], "O97": [5.45, 3.08, 6.62], "O98": [7.81, 7.42, 2.24], "O100": [10.35, 0.81, 2.01], "O101": [12.06, 0.66, 4.11], "O103": [7.27, 0.88, 5.97], "O104": [10.4, 4.93, 5.25], "O105": [9.74, 2.18, 4.27], "Au106": [6.73, 5.28, 5.87]}}, {"charge": "0", "unpaired_electrons": 1, "carriers": "on or beside the defect", "formation_energy_in_r2scan_ev": 3.99, "bonds_of_the_added_Au": "O at 2.12, La at 2.81, La at 2.82, La at 3.26 Å", "atoms_with_most_spin": [{"atom": "Au106", "spin": 0.46}, {"atom": "O87", "spin": 0.18, "from_the_added_atom_angstrom": 2.1, "bonds": "Au at 2.12, La at 2.36, La at 2.39, La at 2.49 Å"}], "unpaired_electrons_tried_in_either_method": [1], "starts": {"HSE06": 1, "r²SCAN": 19}, "largest_force_ev_per_angstrom": 0.025, "relaxed_positions_of_atoms_that_moved_over_0.15_angstrom": {"Al4": [4.33, 1.85, 6.86], "Al5": [8.38, 8.39, 0.86], "Al6": [3.32, 5.01, 9.46], "Al9": [6.74, 2.54, 5.62], "Al10": [3.0, 8.24, 3.52], "Al13": [4.75, 2.45, 10.37], "Al14": [7.59, 2.88, 0.12], "Al15": [6.92, 3.61, 2.52], "Al16": [9.29, 3.67, 4.73], "Al17": [11.16, 1.72, 3.17], "Al19": [3.42, 1.52, 0.71], "Al21": [10.09, 2.89, 9.7], "La22": [5.06, 10.01, 0.93], "La24": [2.5, 7.36, 0.46], "La25": [8.99, 5.12, 7.62], "La26": [3.67, 4.87, 5.84], "La27": [9.23, 8.42, 4.99], "La28": [5.55, 10.21, 5.36], "La29": [9.6, -0.24, 11.35], "La30": [11.47, 9.74, 2.44], "La31": [2.11, 9.11, 6.71], "La32": [7.98, 0.41, 3.38], "La33": [9.46, 5.83, 2.12], "La34": [11.32, 5.93, 10.33], "La35": [6.95, 5.63, 10.81], "La36": [5.32, 7.26, 8.1], "La37": [10.53, 0.69, 6.26], "La38": [7.58, 0.98, 8.32], "La41": [5.78, 7.04, 3.44], "La42": [1.1, 3.59, 0.74], "O43": [7.09, 5.79, 8.62], "O44": [5.3, 9.46, 9.72], "O45": [6.1, 11.08, 2.94], "O46": [9.15, 1.98, 10.85], "O47": [7.06, 8.78, 4.52], "O49": [7.18, 2.03, 1.58], "O50": [0.33, 2.7, 2.8], "O51": [3.41, 5.81, 7.89], "O52": [6.45, 2.72, 10.19], "O53": [7.68, 4.43, 0.94], "O55": [4.52, 6.02, 10.37], "O56": [9.41, 10.34, 7.1], "O58": [8.32, 4.22, 3.42], "O59": [3.97, 3.2, 0.71], "O60": [9.12, 9.88, 1.34], "O61": [11.52, 5.59, 1.15], "O62": [9.42, 4.51, 9.72], "O63": [1.81, 5.19, 10.39], "O65": [12.19, 8.4, -0.1], "O67": [9.93, 7.52, 7.22], "O68": [11.78, 3.14, 10.06], "O69": [3.63, 3.28, 9.37], "O70": [9.67, 2.03, 8.23], "O71": [3.16, 6.64, 4.25], "O72": [8.21, 3.39, 6.09], "O74": [10.57, 7.62, 3.25], "O75": [7.85, 10.89, 9.82], "O76": [3.76, 0.8, 2.21], "O77": [11.62, 5.49, 7.6], "O82": [4.17, 1.06, 5.23], "O84": [3.34, 9.46, 4.69], "O86": [9.98, 10.37, 4.14], "O87": [5.36, 6.56, 5.84], "O88": [10.13, 8.95, 9.61], "O90": [1.51, 8.11, 2.63], "O91": [4.22, 8.26, 2.19], "O94": [7.03, 8.75, -0.18], "O95": [0.65, -0.19, 7.1], "O96": [4.39, 9.34, 7.31], "O97": [5.44, 3.15, 6.59], "O98": [7.59, 7.34, 2.05], "O99": [1.78, 1.34, 0.2], "O100": [10.39, 0.74, 2.0], "O101": [12.1, 0.57, 4.13], "O103": [7.12, 0.85, 5.97], "O104": [10.5, 4.84, 5.18], "O105": [9.81, 2.08, 4.27], "Au106": [7.32, 5.83, 5.47]}}, {"charge": "−1", "unpaired_electrons": 0, "carriers": "on or beside the defect", "lowest_of_the_charges_tried_at_fermi_levels": "above 3.27 eV", "formation_energy_in_r2scan_ev": 5.8, "correction_included_in_hse06_ev": -0.16, "bonds_of_the_added_Au": "Al at 2.58, La at 2.79, La at 2.89, La at 2.91, La at 3.05 Å", "unpaired_electrons_tried_in_either_method": [0], "starts": {"HSE06": 1, "r²SCAN": 19}, "largest_force_ev_per_angstrom": 0.024, "relaxed_positions_of_atoms_that_moved_over_0.15_angstrom": {"Al4": [4.36, 1.85, 6.84], "Al5": [8.35, 8.42, 0.85], "Al10": [3.09, 8.12, 3.47], "Al13": [4.64, 2.42, 10.36], "Al14": [7.5, 2.99, 0.0], "Al15": [6.95, 3.6, 2.46], "Al16": [9.41, 3.63, 4.71], "Al17": [11.2, 1.7, 3.13], "La22": [5.02, 9.96, 1.03], "La25": [8.18, 5.58, 7.73], "La26": [3.7, 4.83, 5.92], "La27": [9.34, 8.52, 5.01], "La28": [5.61, 10.27, 5.41], "La29": [9.56, -0.12, 11.26], "La30": [11.48, 9.72, 2.31], "La31": [2.13, 9.1, 6.61], "La32": [8.04, 0.5, 3.3], "La33": [9.41, 5.85, 2.08], "La35": [6.34, 5.84, 11.42], "La37": [10.59, 0.62, 6.21], "La38": [7.58, 1.03, 8.3], "La40": [0.76, 5.98, 3.7], "La41": [5.81, 7.04, 3.86], "O43": [6.62, 5.83, 9.21], "O44": [5.27, 9.44, 9.7], "O45": [6.15, 11.12, 2.93], "O46": [9.0, 2.08, 10.62], "O47": [7.09, 8.81, 4.64], "O49": [7.12, 2.07, 1.44], "O50": [0.38, 2.68, 2.79], "O52": [6.33, 2.66, 10.09], "O53": [7.6, 4.5, 0.86], "O55": [4.14, 6.03, 10.5], "O56": [9.32, 10.21, 6.95], "O58": [8.53, 3.89, 3.2], "O60": [9.11, 9.93, 1.25], "O61": [11.38, 5.51, 1.04], "O62": [9.45, 4.47, 9.17], "O67": [9.92, 7.48, 7.29], "O70": [9.81, 1.66, 8.21], "O71": [3.26, 6.58, 4.31], "O72": [8.25, 3.49, 6.07], "O74": [10.61, 7.66, 3.16], "O75": [7.86, 10.76, 9.62], "O76": [3.74, 0.8, 2.27], "O77": [11.8, 5.53, 7.57], "O82": [4.2, 1.07, 5.23], "O84": [3.55, 9.33, 4.61], "O87": [5.5, 6.36, 6.2], "O90": [1.53, 8.07, 2.69], "O91": [4.29, 8.07, 2.12], "O92": [7.56, 8.33, 8.35], "O94": [6.94, 8.81, -0.12], "O96": [4.36, 9.38, 7.3], "O97": [5.51, 3.14, 6.62], "O98": [7.46, 7.39, 2.02], "O100": [10.32, 0.83, 1.94], "O101": [12.18, 0.52, 4.0], "O103": [7.16, 0.91, 5.95], "O104": [10.7, 4.78, 4.97], "O105": [9.93, 2.01, 4.36], "Au106": [8.14, 5.87, 4.85]}}]}